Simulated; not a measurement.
{"formula": "K2Te2", "space_group": "P6_3/mmc", "property": "band gap", "method": {"name": "HSE06, without phonons or spin–orbit coupling, but for the values that name the coupling", "program": "dft", "known_error": "In our tests on 150 semiconductors to which it gave 1 to 4 eV, HSE06 missed the measured gap by 0.3 eV on average, and was up to about 1 eV too narrow in ionic ones."}, "notes": ["The change that spin–orbit coupling makes to the gap is from HSE06 made self-consistent with it.", "In our tests on 16 gaps under 4 eV, HSE06 with the coupling was 0.2 eV narrower than measured on average, and it can be 1 eV narrower in an ionic crystal.", "The remaining notes are on the crystal's structure and ground state.", "A real form can lie above another if it is made at high pressure or temperature. DFT can also misrank two forms, as r²SCAN puts rutile above anatase, and hcp Co above bcc."], "values": {"band_gap_eV": 1.45, "gap_type": "direct", "valence_top_at": "Γ", "conduction_bottom_at": "Γ", "least_direct_gap_eV": 1.45, "band_gap_with_spin_orbit_eV": 1.18, "least_direct_gap_with_spin_orbit_eV": 1.18}, "structure": {"cell": {"a": 5.557, "c": 12.147}, "sites": [["K", "2a", 0, 0, 0], ["K", "2c", "1/3", "2/3", 0.25], ["Te", "4f", "1/3", "2/3", 0.6342]], "relaxed_in": "r²SCAN+rVV10", "starting_structure": "a calculated one from the Materials Project"}, "ground_state": {"method": "r²SCAN+rVV10", "program": "dft", "energy_above_hull_meV_per_atom": 17, "band_gap_eV": 0.94, "band_gap_with_spin_orbit_eV": 0.7, "magnetic_order": "none"}, "notes_on_the_results": {"notes": ["The remaining notes are on the crystal's structure and ground state.", "The crystal lies 17 meV per atom above another structure of this formula, one built by analogy with a form of RbTe, in space group Pbam."]}, "run_times": {"this_property": ["HSE06 single point with band energies (8 atoms, 75 k-points, bands at 4 k-points): 25 s on 16 vCPUs (AMD EPYC).", "HSE06 single point (8 atoms, 18 k-points): 8 s on 16 vCPUs (AMD EPYC).", "HSE06+SOC single point (8 atoms, 18 k-points): 31 s on 16 vCPUs (AMD EPYC).", "Together these used 17 vCPU-minutes."]}}